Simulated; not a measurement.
{"formula": "MnIrCuGa", "space_group": "F-43m", "property": "plasma frequency and Fermi velocity", "method": {"name": "r²SCAN", "program": "The DFT code and BoltzTraP2 26.3.1", "known_error": "In our tests on 28 metals, its plasma frequencies missed the measured ones by 13% in the median and were mostly too high, most of all in the magnets Fe and FeSn, at 1.7 and 2.6 times the measured."}, "notes": ["BoltzTraP2 interpolated the bands from 512 irreducible k-points. The sums over the Fermi surface are at 300 K, without spin–orbit coupling, averaged over magnetic domains. The plasma frequency is Drude's, unscreened. All electrons are taken to have one mean free path λ, which isn't calculated. Correlations that make electrons heavier are left out.", "These are the figures of the magnetic order that is given, and can change much with that order.", "The remaining notes are on the crystal's structure and ground state.", "r²SCAN can give a metal moments that are too large, or that the real one lacks, and can choose the wrong order."], "caution": "The crystal's structure or ground state is in some doubt; see the notes after the results.", "structure": {"cell": {"a": 5.988}, "sites": [["Mn", "4a", 0, 0, 0], ["Ir", "4b", 0.5, 0.5, 0.5], ["Cu", "4c", 0.25, 0.25, 0.25], ["Ga", "4d", 0.75, 0.75, 0.75]], "relaxed_in": "r²SCAN", "starting_structure": "a calculated one from the Open Quantum Materials Database"}, "values": {"plasma_frequency_eV": 4.42, "rms_fermi_velocity_1e5_m_per_s": 5.81, "resistivity_times_mean_free_path_1e-16_ohm_m2": 15.4}, "ground_state": {"method": "r²SCAN", "program": "dft", "energy_above_hull_meV_per_atom": 58, "magnetic_order": "antiferromagnetic"}, "notes_on_the_results": {"notes": ["On their own k-mesh, these sums have 0.30 states per eV and atom at the Fermi level.", "The remaining notes are on the crystal's structure and ground state.", "In its magnetic order, a distortion strains the crystal by up to 0.3%, which is averaged out in the structure that is given."]}, "run_times": {"this_property": ["r²SCAN single point with band energies, 5 runs (8 atoms, 864 k-points, spin-polarised): from 30 s to 61 s (both of those: bands at 320 k-points) on 16 vCPUs (Intel Xeon), summing to 3.5 min.", "BoltzTraP2, band interpolation and Boltzmann transport, 3 runs (8 atoms, 10 bands): from 9 s (213 irreducible k-points) to 11 s (98 irreducible k-points) on 4 vCPUs (AMD EPYC), summing to 29 s.", "Together these used 58 vCPU-minutes."]}}